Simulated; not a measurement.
{"material": "amorphous SiO₂/largely crystalline HfO₂ with an oxide layer of 50% Al and 50% Tc", "family": "dipole layers between amorphous silica and largely crystalline hafnia", "design": {"dopant": "Tc", "codopant": "Al", "share": 50}, "added_cations_1e14_per_cm2": {"Al": 3.63, "Tc": 3.63}, "method": "Learned potentials made this structure. NEP89 quenched the two films, and PET-MAD relaxed them, and then, with every mass set to 25 u, melted the middle of the stack at 5000 K, held it at 3200 K for 4.5 ps, cooled it to 1400 K in 9 ps and then to 100 K, and relaxed it. r²SCAN at 500 eV (PAW, Γ point, dipole correction) then relaxed it for up to 12 steps, towards 0.12 eV/Å. Atoms tagged 0 stayed where the potentials put them, and those tagged 2 moved as one body. The undoped stacks' and crystalline oxides' values were calculated beforehand in the DFT code, with the same PAW files. A threshold shift is the vacuum step of a blank, which is the same stack with a layer of HfO₂, less this stack's. In trials with Tc alone, no chain of bonds joined the silica to the hafnia in 8 of 11 cells. The shift of such a cell is that of two separate faces with the oxide between them, and not of a bonded gate stack.", "check_against_measurements": "This method missed its check: for six elements, differences between mean shifts were 0.32 V off, where 0.25 was allowed and predicting no change gives 0.44. That supports a large change's direction, and not its size. The other quantities are unchecked. Measured with Al alone, in other stacks: +40 mV for each 10¹⁴/cm² (Suarez-Segovia et al., IEEE Electron Device Letters), and +0.12 V for 0.56 nm of its oxide (Zheng et al., IEEE Transactions on Electron Devices, 2022). No measured shift was compared for Tc.", "limits": "There is no silicon channel, gate metal or fixed charge, and the layer was put at the interface by hand. The potentials have no explicit long-range electrostatics. PET-MAD's energies favour large dipoles more than r²SCAN's do, so it probably exaggerates differences between layers. The slab's free faces can set its gap. The melt's height is fixed by an assumed volume for each oxide, which the added thickness mostly repeats.", "note": "This is one small glass. Its step scatters from glass to glass by 0.6 to 1.2 V, depending on the layer, so only the mean of many is a prediction. A state's shares are as the DFT code divides it among the atoms, and another division would give other shares.", "zero_of_the_shifts": "The blank only adds HfO₂ to HfO₂, which should shift nothing, yet its vacuum step lies 0.26 ± 0.05 V from that of the stack with no layer, for an unknown cause. So the zero of these shifts is unsure by about that much, and those from the blank were mostly more negative than the measured ones.", "left_out_of_the_mean_because": "the gap was under 0.2 eV", "r2SCAN": {"vacuum_step_hafnia_less_silica_eV": -1.631, "slab_gap_eV": 0.105, "highest_filled_state_shares": {"Si": 0.01, "O": 0.92, "Hf": 0.01, "Al": 0.05, "Tc": 0.02}, "lowest_empty_state_shares": {"Si": 0.02, "O": 0.5, "Hf": 0.0, "Al": 0.0, "Tc": 0.48}, "threshold_shift_V": -0.282, "largest_force_left_eV_per_angstrom": 0.082, "dopants": {"Al": {"effective_coordination_number": 3.83, "oxygen_bond_angstrom": 1.766, "share_of_its_oxygens_on_Si": 0.45, "share_of_its_oxygens_on_Hf": 0.36}, "Tc": {"effective_coordination_number": 4.11, "oxygen_bond_angstrom": 1.747, "share_of_its_oxygens_on_Si": 0.18, "share_of_its_oxygens_on_Hf": 0.59}}, "Si_O_Si_bridges": 42, "oxygens_on_one_Si": 12, "O_O_bonds": 0}, "structure_from_the_learned_potentials": {"cell_angstrom": [10.5, 10.5, 31.0], "elements": "Si Si O O O O Si Si O Si Si Si O O Si O O O O O Si Si Si O Si Si O O Si Si O Si O O O O O Si Si O O O O O O O O O O O Si O Si O O O Si O O O Si O O O O O O O O Si Si O O O O O O O O Hf Hf O Hf Hf O O Hf O O Hf Hf O O O Hf O O O O O O O Hf O O Hf Hf Hf Hf O O Hf Hf O O O Hf Hf O O O O O O Hf O O Hf Hf O O O O Hf O O Hf O O O Hf O Hf O O O O O Al O Al Tc Tc Al O O Tc O O O O O O O O O Tc O O O Al O", "tags": "0101000101110111110101010110000011101111000110111011010110100001100110101222221122222221122112121212111111122221122122211121221212122111112211111111111111111111111111111111", "positions_angstrom": [[0.085, 1.847, 6.562], [1.034, 8.115, 9.586], [5.733, 1.923, 9.224], [2.168, 1.757, 11.546], [9.48, 2.924, 5.93], [9.494, 8.159, 6.502], [8.336, 3.964, 6.557], [2.081, 9.022, 12.42], [6.788, 7.422, 6.272], [3.535, 2.651, 11.596], [5.863, 1.039, 10.648], [3.922, 6.277, 16.166], [6.843, 3.628, 5.983], [3.684, 9.058, 12.256], [4.95, 8.723, 11.27], [1.684, 4.843, 13.641], [8.022, 6.667, 13.632], [7.349, 1.194, 14.042], [8.656, 5.58, 6.453], [5.97, 5.442, 12.596], [0.212, 9.227, 6.853], [9.482, 3.479, 12.017], [4.4, 2.756, 8.829], [0.014, 2.434, 12.803], [8.275, 7.118, 6.933], [8.708, 7.588, 10.008], [1.444, 8.849, 10.957], [4.267, 8.167, 5.49], [3.259, 9.254, 6.24], [3.869, 7.798, 8.609], [1.657, 8.867, 6.129], [5.261, 3.991, 6.244], [10.133, 0.523, 11.215], [7.876, 6.682, 11.039], [10.335, 6.169, 14.825], [4.216, 2.88, 5.619], [6.087, 8.092, 12.235], [6.362, 5.179, 17.943], [6.944, 6.695, 12.387], [3.624, 3.329, 10.108], [1.594, 2.156, 6.012], [10.28, 0.24, 6.366], [2.362, 7.375, 9.037], [4.646, 7.719, 10.026], [8.87, 4.366, 20.064], [8.092, 7.309, 8.554], [8.562, 1.301, 9.288], [3.644, 3.726, 12.76], [4.876, 1.726, 11.734], [3.715, 9.208, 7.811], [0.791, 1.15, 12.175], [8.582, 9.186, 10.272], [5.203, 6.975, 6.169], [0.349, 9.538, 18.11], [8.313, 3.641, 8.138], [5.702, 3.402, 14.736], [8.676, 0.284, 10.539], [0.012, 2.103, 8.163], [10.285, 7.147, 9.947], [4.516, 6.73, 7.609], [3.172, 1.799, 6.29], [5.078, 5.465, 5.544], [3.427, 1.845, 7.9], [9.81, 4.965, 12.611], [9.784, 3.452, 10.4], [3.462, 0.288, 5.733], [4.916, 3.97, 7.856], [3.91, 7.873, 16.365], [7.309, 0.72, 11.295], [9.313, 2.744, 9.031], [9.048, 5.447, 13.985], [0.502, 9.185, 8.471], [4.84, 0.686, 15.651], [4.264, 4.446, 23.697], [1.787, 2.691, 25.455], [4.596, 6.196, 25.509], [9.846, 2.689, 25.509], [1.787, 6.194, 25.456], [3.172, 2.54, 21.826], [1.295, 0.94, 18.144], [3.153, 9.693, 23.982], [7.036, 9.695, 25.453], [5.741, 7.942, 25.083], [0.49, 4.438, 25.084], [4.264, 0.944, 23.698], [1.736, 7.944, 23.496], [0.489, 7.94, 25.083], [5.734, 2.938, 21.102], [2.371, 2.011, 19.483], [0.492, 0.939, 25.085], [8.404, 9.692, 23.982], [8.054, 2.682, 21.95], [0.483, 5.919, 21.248], [9.516, 0.941, 23.697], [7.17, 8.544, 17.51], [6.986, 7.94, 23.496], [0.894, 4.429, 18.994], [1.787, 9.691, 25.455], [5.342, 5.737, 21.863], [7.038, 6.195, 25.456], [2.116, 0.398, 16.431], [0.018, 8.518, 20.642], [6.64, 1.072, 21.376], [2.247, 5.863, 16.234], [4.945, 0.888, 20.07], [7.116, 8.046, 21.351], [1.789, 1.232, 21.375], [3.153, 6.196, 23.982], [5.739, 0.942, 25.084], [4.595, 9.692, 25.509], [7.034, 2.691, 25.454], [4.236, 2.72, 19.675], [8.205, 1.977, 17.964], [9.847, 6.19, 25.507], [1.736, 4.443, 23.499], [0.484, 3.054, 21.38], [8.403, 2.689, 23.983], [8.404, 6.19, 23.982], [4.593, 2.696, 25.51], [8.272, 9.77, 21.757], [0.34, 0.636, 20.102], [4.591, 2.668, 17.753], [9.514, 4.438, 23.698], [5.744, 9.603, 21.515], [3.153, 2.695, 23.982], [6.986, 0.942, 23.497], [5.464, 7.517, 20.103], [5.738, 4.444, 25.085], [9.249, 9.881, 19.811], [6.984, 4.444, 23.499], [7.99, 6.242, 21.849], [1.736, 0.945, 23.497], [9.514, 7.941, 23.695], [7.119, 4.393, 21.374], [5.995, 5.062, 19.562], [7.88, 1.132, 19.792], [1.646, 7.928, 21.372], [2.986, 6.303, 21.886], [4.265, 7.944, 23.695], [9.846, 9.69, 25.508], [4.41, 9.417, 19.91], [6.723, 9.133, 15.711], [3.79, 9.836, 16.765], [6.942, 1.521, 16.549], [8.469, 10.179, 17.844], [1.134, 8.302, 15.745], [2.675, 9.768, 21.622], [9.828, 10.321, 15.39], [5.37, 2.357, 16.22], [7.078, 6.552, 17.57], [4.859, 4.603, 13.642], [0.075, 4.45, 20.444], [4.265, 6.135, 20.544], [6.612, 0.273, 15.249], [5.405, 9.393, 18.148], [3.51, 4.835, 19.712], [1.655, 6.227, 14.517], [4.888, 5.379, 17.106], [1.799, 7.644, 13.333], [1.376, 10.352, 13.041], [7.227, 3.811, 17.734], [7.927, 8.329, 19.56], [8.395, 4.201, 14.742], [4.021, 5.896, 14.576], [2.97, 10.054, 18.636], [7.945, 3.187, 12.313], [10.304, 9.11, 16.439], [5.278, 10.049, 10.413], [9.108, 7.892, 16.537], [3.103, 7.628, 19.94], [7.387, 2.913, 13.966], [10.135, 1.991, 17.696]]}, "structure_after_r2SCAN": {"cell_angstrom": [10.5, 10.5, 31.0], "elements": "Si Si O O O O Si Si O Si Si Si O O Si O O O O O Si Si Si O Si Si O O Si Si O Si O O O O O Si Si O O O O O O O O O O O Si O Si O O O Si O O O Si O O O O O O O O Si Si O O O O O O O O Hf Hf O Hf Hf O O Hf O O Hf Hf O O O Hf O O O O O O O Hf O O Hf Hf Hf Hf O O Hf Hf O O O Hf Hf O O O O O O Hf O O Hf Hf O O O O Hf O O Hf O O O Hf O Hf O O O O O Al O Al Tc Tc Al O O Tc O O O O O O O O O Tc O O O Al O", "tags": "0101000101110111110101010110000011101111000110111011010110100001100110101222221122222221122112121212111111122221122122211121221212122111112211111111111111111111111111111111", "positions_angstrom": [[0.085, 1.847, 6.562], [1.047, 8.137, 9.573], [5.733, 1.923, 9.224], [2.13, 1.899, 11.611], [9.48, 2.924, 5.93], [9.494, 8.159, 6.502], [8.336, 3.964, 6.557], [2.037, 9.144, 12.369], [6.788, 7.422, 6.272], [3.485, 2.82, 11.586], [5.815, 1.155, 10.705], [3.914, 6.839, 15.978], [6.843, 3.628, 5.983], [3.635, 9.05, 12.325], [4.889, 8.836, 11.278], [1.576, 5.082, 13.833], [7.964, 6.847, 13.579], [7.125, 1.592, 13.897], [8.656, 5.58, 6.453], [5.866, 5.689, 12.505], [0.212, 9.227, 6.853], [9.456, 3.619, 11.998], [4.4, 2.756, 8.829], [-0.073, 2.544, 12.81], [8.275, 7.118, 6.933], [8.715, 7.65, 9.985], [1.462, 8.961, 10.899], [4.267, 8.167, 5.49], [3.259, 9.254, 6.24], [3.869, 7.798, 8.609], [1.657, 8.867, 6.129], [5.261, 3.991, 6.244], [10.088, 0.593, 11.259], [7.87, 6.769, 11.026], [10.178, 6.437, 14.856], [4.216, 2.88, 5.619], [6.108, 8.303, 12.194], [6.314, 5.857, 17.835], [6.903, 6.885, 12.317], [3.582, 3.374, 10.061], [1.594, 2.156, 6.012], [10.28, 0.24, 6.366], [2.362, 7.375, 9.037], [4.638, 7.82, 10.038], [8.763, 5.244, 19.92], [8.092, 7.309, 8.554], [8.546, 1.328, 9.306], [3.503, 4.012, 12.653], [4.867, 1.95, 11.773], [3.715, 9.208, 7.811], [0.739, 1.274, 12.187], [8.566, 9.241, 10.268], [5.203, 6.975, 6.169], [0.212, 10.185, 17.965], [8.313, 3.641, 8.138], [5.543, 3.864, 14.621], [8.639, 0.331, 10.562], [0.012, 2.103, 8.163], [10.29, 7.202, 9.993], [4.516, 6.73, 7.609], [3.172, 1.799, 6.29], [5.078, 5.465, 5.544], [3.427, 1.845, 7.9], [9.834, 5.098, 12.659], [9.787, 3.493, 10.396], [3.462, 0.288, 5.733], [4.916, 3.97, 7.856], [3.808, 8.418, 16.141], [7.268, 0.779, 11.311], [9.313, 2.744, 9.031], [8.954, 5.62, 13.937], [0.502, 9.185, 8.471], [4.635, 1.256, 15.585], [4.142, 5.293, 23.549], [1.666, 3.538, 25.306], [4.475, 7.043, 25.36], [9.724, 3.536, 25.361], [1.666, 7.04, 25.307], [3.046, 3.351, 21.632], [1.185, 1.611, 17.976], [3.032, 10.54, 23.833], [6.914, 10.542, 25.305], [5.62, 8.789, 24.935], [0.368, 5.285, 24.936], [4.142, 1.791, 23.55], [1.614, 8.791, 23.348], [0.367, 8.786, 24.935], [5.62, 3.733, 20.979], [2.254, 2.741, 19.306], [0.37, 1.786, 24.936], [8.283, 10.539, 23.833], [7.969, 3.516, 21.788], [0.407, 6.752, 21.026], [9.394, 1.787, 23.548], [7.088, 9.222, 17.434], [6.865, 8.786, 23.348], [0.755, 5.216, 18.764], [1.666, 10.538, 25.306], [5.206, 6.505, 21.725], [6.916, 7.042, 25.308], [1.883, 0.814, 16.26], [-0.091, 9.34, 20.569], [6.56, 1.899, 21.214], [2.229, 6.348, 16.184], [4.908, 1.687, 19.852], [7.011, 8.876, 21.234], [1.634, 2.067, 21.215], [3.031, 7.042, 23.834], [5.617, 1.789, 24.936], [4.474, 10.539, 25.36], [6.912, 3.538, 25.305], [4.099, 3.498, 19.548], [8.114, 2.618, 17.752], [9.725, 7.037, 25.358], [1.614, 5.289, 23.35], [0.363, 3.878, 21.177], [8.281, 3.536, 23.834], [8.282, 7.037, 23.833], [4.472, 3.543, 25.362], [8.169, 10.603, 21.612], [0.245, 1.391, 19.903], [4.388, 3.396, 17.598], [9.392, 5.285, 23.55], [5.645, 10.438, 21.379], [3.032, 3.542, 23.833], [6.864, 1.788, 23.349], [5.361, 8.318, 20.019], [5.617, 5.29, 24.937], [9.132, 10.664, 19.673], [6.862, 5.291, 23.35], [7.839, 7.057, 21.708], [1.615, 1.792, 23.348], [9.393, 8.788, 23.546], [7.017, 5.192, 21.232], [5.862, 5.832, 19.436], [7.83, 1.941, 19.651], [1.543, 8.749, 21.228], [2.863, 7.082, 21.732], [4.143, 8.791, 23.547], [9.724, 10.537, 25.36], [4.308, 10.236, 19.795], [6.569, 9.689, 15.631], [3.626, 10.374, 16.638], [6.761, 2.142, 16.4], [8.304, 10.926, 17.723], [1.072, 8.673, 15.613], [2.573, 10.59, 21.448], [9.828, 10.817, 15.173], [5.179, 2.932, 16.134], [7.045, 7.226, 17.494], [4.67, 4.966, 13.512], [-0.026, 5.281, 20.236], [4.154, 6.94, 20.418], [6.398, 0.816, 15.183], [5.261, 10.02, 18.017], [3.406, 5.646, 19.541], [1.443, 6.544, 14.576], [4.893, 6.014, 16.933], [1.604, 7.757, 13.253], [1.35, 10.456, 13.026], [7.133, 4.469, 17.68], [7.856, 9.074, 19.456], [8.286, 4.426, 14.741], [3.89, 6.314, 14.436], [2.859, 10.785, 18.492], [7.886, 3.515, 12.247], [10.33, 9.665, 16.272], [5.105, 10.218, 10.507], [9.052, 8.551, 16.486], [3.001, 8.399, 19.771], [7.194, 3.289, 13.859], [10.05, 2.655, 17.473]]}, "run_times": ["melt and quench of 2 cells with the learned potential PET-MAD, 64 runs (172 atoms): 3,551 to 6,414 s each on 4 vCPUs (AMD EPYC, Intel Xeon).", "r²SCAN relaxation, 128 runs (172 atoms): 168 to 1,793 s each on 16 vCPUs (AMD EPYC, Intel Xeon).", "HSE06 single point, 2 runs (172 atoms): 1,101 to 1,253 s each on 16 vCPUs (AMD EPYC, Intel Xeon)."]}